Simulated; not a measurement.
{"formula": "Y5Al", "space_group": "Cmmm", "property": "altermagnetism and spin splitting", "method": {"name": "r²SCAN", "program": "dft", "known_error": "Its classing of a given order agreed with a second analysis for all 137 antiferromagnets in our tests, so it is as sure as the calculated order and structure."}, "caution": "The crystal's structure or ground state is in some doubt; see the notes after the results.", "values": {"is_altermagnet": false, "largest_spin_moment_within_a_sphere_μB": 0.31}, "structure": {"cell": {"a": 4.843, "b": 15.09, "c": 4.847}, "sites": [["Y", "2a", 0, 0, 0], ["Y", "4i", 0, 0.3356, 0], ["Y", "4j", 0, 0.1552, 0.5], ["Al", "2c", 0.5, 0, 0.5]], "relaxed_in": "r²SCAN", "starting_structure": "a calculated one from the Alexandria database"}, "ground_state": {"method": "r²SCAN", "program": "dft", "energy_above_hull_meV_per_atom": 92, "magnetic_order": "antiferromagnetic"}, "notes_on_the_results": {"notes": ["In the calculated order, spins are parallel out to 3.47 Å, and opposed in all of the Y2–Y2 pairs at 3.54 Å and in none of the Y1–Y1 pairs at 4.85 Å. An element's sites are numbered as they come in the structure. The real crystal's pattern can be another.", "It isn't an altermagnet, since a translation takes one spin's atoms to the other's, which makes the two spins' bands the same at every k-point. None of the orders that were searched is one.", "The remaining notes are on the crystal's structure and ground state.", "Another structure of this formula, one from Alexandria in space group P4/mmm, lies 43 meV per atom below the crystal.", "DFT often gives a metal weak moments that the real one lacks, so this one's may not be real."]}}